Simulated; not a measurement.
{"formula": "ZrC", "space_group": "Fm-3m", "property": "the elastic constants, and the bulk, shear and Young's moduli", "method": {"name": "small strains, starting from the crystal as relaxed in revPBE", "program": "our DFT code", "run_in": "revPBE", "as_run": ["Our DFT code strained the relaxed crystal, in revPBE."], "in_general": "The cell is strained slightly along each independent direction, its atoms are relaxed, and the elastic constants are read from the stresses, in the ground state's own method and magnetic order. The moduli are Hill's means for a dense polycrystal at 0 K. They say how a perfect crystal gives at first, and nothing of when it yields or breaks. Our DFT code, VASP or ABINIT gives the forces and stresses, and our own scripts fit the constants to them. Outside our DFT code they also relax the atoms, and they correct VASP's stress for its cutoff."}, "notes": ["Our DFT code strained the relaxed crystal, in revPBE."], "structure": {"cell": {"a": 4.726}, "sites": [["Zr", "4a", 0, 0, 0], ["C", "4b", 0.5, 0.5, 0.5]], "relaxed_in": "revPBE", "starting_structure": "a measured one from the Crystallography Open Database"}, "values": {"bulk_modulus_in_GPa": 216, "shear_modulus_in_GPa": 158, "Young's_modulus_in_GPa": 382}, "notes_on_the_results": {"notes": ["Elastic constants in GPa (atoms relaxed under strains of about 2%): C₁₁ = 444, C₁₂ = 102, C₄₄ = 151.", "A polycrystal, by Hill's mean: bulk modulus 216 GPa, shear modulus 158 GPa, Young's modulus 382 GPa, Poisson's ratio 0.21."]}, "run_times": {"this_calculation": ["Our DFT code, revPBE relaxation in a fixed cell for the elastic constants, 2 runs (2 atoms, 24×24×24 k-mesh, 1 step): 3 s each on 16 vCPUs (Intel Xeon)."]}}